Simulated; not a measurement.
{"formula": "Ca4Cu2Ag5", "space_group": "P2/m", "property": "orbital make-up of the electronic states", "method": {"name": "r²SCAN, with Löwdin's projections of the states", "program": "our DFT code", "known_error": "In our tests on 61 crystals, our DFT code and VASP agreed within 0.05 eV on a centre and 1 point on a share nine times in ten, but another choice of orbitals often changes a share by 10 to 60% of itself, and typically moves a centre by 0.1 eV, or by 0.3 for an early metal's d and 0.7 for a metal's p."}, "notes": ["Our DFT code projects the states on free atoms' orbitals, made orthogonal by Löwdin's method, and our own script averages over energy, so counts and shares are approximate.", "A shell's centre is the mean energy of the middle 80% of its filled states, over all its element's atoms, and its marks are the means around their 10% and 90% points. Its count includes its share of the bonds, so a formally empty shell has one too.", "Energies are from the Fermi level, and states are counted down to −12 eV. A shell may have gaps between its marks, so its centre is a mean and needn't be a level. Weight in a distant band can pull a mark far out, and the centre too.", "Densities of states are of both spins, and are converged to about 5%, except beside narrow peaks and in dips. Those at the Fermi level are averaged over about 0.1 eV, so beside a steep edge they take in its tail.", "The empty d shell of Ca is projected on for the shares, and not for the counts.", "The d shell of Ca is wide enough to take in part of the neighbours' states, so its weight at the Fermi level can be too high."], "caution": "Some of these results are doubtful; see the notes after them.", "structure": {"cell": {"a": 7.098, "b": 4.193, "c": 8.365, "beta": 91.81}, "sites": [["Ca", "2m", 0.257, 0, 0.6011], ["Ca", "2m", 0.2812, 0, 0.1357], ["Cu", "2n", 0.4192, 0.5, 0.3744], ["Ag", "1b", 0, 0.5, 0], ["Ag", "2n", 0.0533, 0.5, 0.337], ["Ag", "2n", 0.3618, 0.5, 0.8682]], "relaxed_in": "r²SCAN", "starting_structure": "a calculated one from the Alexandria database"}, "values": {"filled_shells": {"Cu 3d": {"electrons_per_atom": 9.9, "centre_eV": -2.99, "lower_mark_eV": -3.8, "upper_mark_eV": -2.4}, "Ag 4d": {"electrons_per_atom": 9.9, "centre_eV": -5.15, "lower_mark_eV": -5.8, "upper_mark_eV": -4.3}}, "states_at_the_fermi_level_per_eV_per_atom": 0.34, "mean_states_per_eV_per_atom_in_ranges_from_the_fermi_level": {"−1.5 to 0 eV": 0.32, "−0.3 to 0 eV": 0.28, "0 to 0.3 eV": 0.44, "0 to 1.5 eV": 0.59}, "shares_at_the_fermi_level_percent": {"Ca 3d": 34, "Ag 4d": 3, "Cu 3d": 3, "the rest": 59}, "states_at_the_fermi_level_per_eV_per_atom_of_its_element": {"Ca 3d": 0.32, "Cu 3d": 0.056, "Ag 4d": 0.023}}, "ground_state": {"method": "r²SCAN", "program": "our DFT code", "energy_above_hull_meV_per_atom": 58, "magnetic_order": "none"}, "notes_on_the_results": {"notes": ["Within 1.5 eV of the Fermi level the density of states, per eV and atom and averaged over about 0.1 eV, is highest (0.80) at the upper end of that range. Within 1.5 eV of the Fermi level it is lowest (0.27) at −0.20 eV.", "The rest of the states lies in shells that aren't named, such as most elements' outer s, or in no orbital, as between the atoms. At the Fermi level it is so large that the named shells are a poor description. Most metals' empty p shells aren't projected on, so their neighbours' counts and shares take in part of that weight."]}, "run_times": {"this_property": ["Our DFT code, r²SCAN single point with density of states, 2 runs (11 atoms, 225 k-points, 1,280-point k-mesh for the density of states): 53 to 63 s each on 16 vCPUs (AMD EPYC).", "Of these, the runs added for the analysis of the shells (methods run: r²SCAN) used 17 vCPU-minutes.", "Of these, the runs added for the analysis of the Fermi level (methods run: r²SCAN) used 14 vCPU-minutes.", "A calculation may also rest on runs that weren't added for it."]}}